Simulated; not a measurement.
{"material": "amorphous BeMgO₂ on GaN", "family": "amorphous insulators on GaN and silicon carbide", "design": {"channel": "GaN", "host": "Be", "guest": "Mg", "share": 0.5, "nitrogen": 0}, "what": "one periodic stack of amorphous BeMgO₂ and GaN(0001), with two interfaces", "formula": "Be37Ga120Mg37H18N120O83", "method": "Quenched from the melt with the learned potential PET-MAD, and partly relaxed in r²SCAN with the channel's inner planes held. The barriers use this stack's line-up, HSE06 edges for the channel, and dielectric-dependent PBE0 edges for the vibrating glass. The channel is two mirrored halves, whose backs are capped with hydrogen and face each other across a gap.", "check_against_measurements": {"summary": "Barriers for holes were compared with 18 photoemission values from three groups, mostly of simple oxides on GaN. A change of insulator within one group's values was 0.63 eV off, against 1.03 eV for predicting no change, but among the metal oxides alone it was hardly better than predicting no change. Barriers for electrons failed the same check (1.6 eV off, no better than no change), and oxynitrides, the interface's own dipole and the other properties are unchecked.", "properties": {"barrier for holes": {"bar": "missed, with an error in a change of 0.63 eV, where 0.5 was allowed and predicting no change gives 1.03", "least_change_taken_as_resolved": "0.65 eV"}}, "failed": {"barrier for electrons": "an error in a change of 1.63 eV, against a bar of 0.50 and 1.60 for predicting no change"}}, "known_limit": "Against 12 measured cases on GaN and SiC, ten of this method's conduction edges were within about 0.8 eV, as often high as low. MgO's was about 3 eV too low, and that of an oxide of Al and Ti 1.5 eV too high. So a change in the barrier for electrons between insulators was no better than predicting none.", "caveats": ["By our own rule, a cell is partly crystallised if its cations' strongest Bragg peak is over half a perfect crystal's. Glassy ones have 0.15 to 0.4 of it, and some lie between.", "The hybrid's gaps of these glasses can miss those of real films by about 2 eV either way. Silica's is 9.9 eV against a measured 8.9 (Afanas'ev and Stesmans, 2000), and MgO's barriers on GaN are 2.3 eV for holes and 0.1 for electrons, against a measured 1.2 and 2.8 (Supardan and colleagues, 2019)."], "against_photoemission": "This very pair wasn't compared. In the check's MgO on GaN, the insulator's conduction edge over the channel's valence edge is 2.91 eV below one group's measured value, and the barrier for holes is 1.12 eV above one group's measured value. This design may miss by another amount.", "quench_ps": 13.8, "partly_crystallised": false, "strongest_bragg_peak_of_the_cations": 0.21, "barriers_ev": {"electrons": 2.066, "holes": 1.698}, "r2scan_gap_at_one_k_point_ev": 2.03, "largest_force_left_ev_angstrom": 0.135, "structure_from_learned_potential": {"lattice_angstrom": [[9.567, 5.524, 0.0], [-9.567, 5.524, 0.0], [0.0, 0.0, 45.891]], "sites_fractional": [["Ga", 0.0027, 0.4998, 0.6131], ["Ga", 0.1735, 0.8294, 0.6119], ["Ga", 0.9986, 0.9977, 0.6118], ["Ga", 0.1712, 0.3365, 0.6099], ["Ga", 0.3392, 0.6663, 0.6098], ["Ga", 0.3288, 0.1574, 0.6116], ["Ga", 0.5009, 0.5022, 0.612], ["Ga", 0.6719, 0.837, 0.6107], ["Ga", 0.5018, 0.9938, 0.6147], ["Ga", 0.6728, 0.3307, 0.6107], ["Ga", 0.8391, 0.6691, 0.6104], ["Ga", 0.8409, 0.1689, 0.6104], ["N", 0.1687, 0.6621, 0.5974], ["N", 0.3388, 0.9965, 0.5977], ["N", 0.1653, 0.1646, 0.598], ["N", 0.3378, 0.5005, 0.5961], ["N", 0.5041, 0.8334, 0.5968], ["N", 0.502, 0.3317, 0.5993], ["N", 0.6701, 0.6674, 0.5982], ["N", 0.8377, 0.0022, 0.5966], ["N", 0.6681, 0.1609, 0.5984], ["N", 0.8361, 0.5, 0.5975], ["N", 0.0084, 0.8361, 0.5977], ["N", 0.0033, 0.3366, 0.5969], ["Ga", 0.1665, 0.6657, 0.555], ["Ga", 0.3346, 0.9992, 0.5553], ["Ga", 0.1663, 0.1661, 0.555], ["Ga", 0.3341, 0.5003, 0.5542], ["Ga", 0.5005, 0.8342, 0.5548], ["Ga", 0.5001, 0.3332, 0.5557], ["Ga", 0.6667, 0.6666, 0.5551], ["Ga", 0.834, 0.0004, 0.5544], ["Ga", 0.666, 0.1647, 0.5553], ["Ga", 0.8341, 0.4999, 0.5549], ["Ga", 0.0019, 0.8343, 0.555], ["Ga", 0.0003, 0.3344, 0.5547], ["N", 0.0, 0.5, 0.5409], ["N", 0.1667, 0.8333, 0.5409], ["N", 0.0, 0.0, 0.5409], ["N", 0.1667, 0.3333, 0.5409], ["N", 0.3333, 0.6667, 0.5409], ["N", 0.3333, 0.1667, 0.5409], ["N", 0.5, 0.5, 0.5409], ["N", 0.6667, 0.8333, 0.5409], ["N", 0.5, 0.0, 0.5409], ["N", 0.6667, 0.3333, 0.5409], ["N", 0.8333, 0.6667, 0.5409], ["N", 0.8333, 0.1667, 0.5409], ["Ga", 0.0, 0.5, 0.4982], ["Ga", 0.1667, 0.8333, 0.4982], ["Ga", 0.0, 0.0, 0.4982], ["Ga", 0.1667, 0.3333, 0.4982], ["Ga", 0.3333, 0.6667, 0.4982], ["Ga", 0.3333, 0.1667, 0.4982], ["Ga", 0.5, 0.5, 0.4982], ["Ga", 0.6667, 0.8333, 0.4982], ["Ga", 0.5, 0.0, 0.4982], ["Ga", 0.6667, 0.3333, 0.4982], ["Ga", 0.8333, 0.6667, 0.4982], ["Ga", 0.8333, 0.1667, 0.4982], ["N", 0.1667, 0.6667, 0.4843], ["N", 0.3333, 1.0, 0.4843], ["N", 0.1667, 0.1667, 0.4843], ["N", 0.3333, 0.5, 0.4843], ["N", 0.5, 0.8333, 0.4843], ["N", 0.5, 0.3333, 0.4843], ["N", 0.6667, 0.6667, 0.4843], ["N", 0.8333, 1.0, 0.4843], ["N", 0.6667, 0.1667, 0.4843], ["N", 0.8333, 0.5, 0.4843], ["N", 0.0, 0.8333, 0.4843], ["N", 1.0, 0.3333, 0.4843], ["Ga", 0.1667, 0.6667, 0.4416], ["Ga", 0.3333, 1.0, 0.4416], ["Ga", 0.1667, 0.1667, 0.4416], ["Ga", 0.3333, 0.5, 0.4416], ["Ga", 0.5, 0.8333, 0.4416], ["Ga", 0.5, 0.3333, 0.4416], ["Ga", 0.6667, 0.6667, 0.4416], ["Ga", 0.8333, 1.0, 0.4416], ["Ga", 0.6667, 0.1667, 0.4416], ["Ga", 0.8333, 0.5, 0.4416], ["Ga", 0.0, 0.8333, 0.4416], ["Ga", 1.0, 0.3333, 0.4416], ["N", 0.0, 0.5, 0.4277], ["N", 0.1667, 0.8333, 0.4277], ["N", 0.0, 0.0, 0.4277], ["N", 0.1667, 0.3333, 0.4277], ["N", 0.3333, 0.6667, 0.4277], ["N", 0.3333, 0.1667, 0.4277], ["N", 0.5, 0.5, 0.4277], ["N", 0.6667, 0.8333, 0.4277], ["N", 0.5, 0.0, 0.4277], ["N", 0.6667, 0.3333, 0.4277], ["N", 0.8333, 0.6667, 0.4277], ["N", 0.8333, 0.1667, 0.4277], ["Ga", 0.0, 0.5, 0.385], ["Ga", 0.1667, 0.8333, 0.385], ["Ga", 0.0, 0.0, 0.385], ["Ga", 0.1667, 0.3333, 0.385], ["Ga", 0.3333, 0.6667, 0.385], ["Ga", 0.3333, 0.1667, 0.385], ["Ga", 0.5, 0.5, 0.385], ["Ga", 0.6667, 0.8333, 0.385], ["Ga", 0.5, 0.0, 0.385], ["Ga", 0.6667, 0.3333, 0.385], ["Ga", 0.8333, 0.6667, 0.385], ["Ga", 0.8333, 0.1667, 0.385], ["N", 0.1667, 0.6667, 0.3711], ["N", 0.3333, 1.0, 0.3711], ["N", 0.1667, 0.1667, 0.3711], ["N", 0.3333, 0.5, 0.3711], ["N", 0.5, 0.8333, 0.3711], ["N", 0.5, 0.3333, 0.3711], ["N", 0.6667, 0.6667, 0.3711], ["N", 0.8333, 1.0, 0.3711], ["N", 0.6667, 0.1667, 0.3711], ["N", 0.8333, 0.5, 0.3711], ["N", 0.0, 0.8333, 0.3711], ["N", 1.0, 0.3333, 0.3711], ["H", 0.3333, 1.0, 0.3488], ["H", 0.1667, 0.1667, 0.3488], ["H", 0.3333, 0.5, 0.3488], ["H", 0.5, 0.8333, 0.3488], ["H", 0.6667, 0.6667, 0.3488], ["H", 0.6667, 0.1667, 0.3488], ["H", 0.8333, 0.5, 0.3488], ["H", 0.0, 0.8333, 0.3488], ["H", 1.0, 0.3333, 0.3488], ["Ga", 0.0015, 0.4996, 0.0013], ["Ga", 0.1659, 0.8346, 0.0015], ["Ga", 0.0011, 0.0009, 1.0], ["Ga", 0.1746, 0.3345, 0.0003], ["Ga", 0.3321, 0.666, 0.9985], ["Ga", 0.3387, 0.1695, 0.0001], ["Ga", 0.5049, 0.4993, 0.0014], ["Ga", 0.67, 0.8316, 0.9996], ["Ga", 0.5026, 0.9986, 0.9995], ["Ga", 0.6743, 0.3346, 0.0022], ["Ga", 0.8383, 0.6647, 0.0015], ["Ga", 0.8317, 0.165, 0.0005], ["N", 0.1681, 0.6672, 0.0145], ["N", 0.336, 0.0006, 0.0132], ["N", 0.1708, 0.1662, 0.014], ["N", 0.3397, 0.5049, 0.0138], ["N", 0.5006, 0.8308, 0.0127], ["N", 0.5045, 0.3336, 0.0151], ["N", 0.6704, 0.6656, 0.0141], ["N", 0.8331, 0.9999, 0.014], ["N", 0.6666, 0.1647, 0.0146], ["N", 0.8378, 0.4992, 0.0158], ["N", 0.0008, 0.8346, 0.0147], ["N", 0.0034, 0.3319, 0.0128], ["Ga", 0.1673, 0.6668, 0.0568], ["Ga", 0.3341, 0.0005, 0.0564], ["Ga", 0.1673, 0.1664, 0.0565], ["Ga", 0.3344, 0.5013, 0.0565], ["Ga", 0.4998, 0.8327, 0.0559], ["Ga", 0.5003, 0.3332, 0.0572], ["Ga", 0.6671, 0.6667, 0.0567], ["Ga", 0.8333, 0.9998, 0.0565], ["Ga", 0.6665, 0.1661, 0.057], ["Ga", 0.834, 0.5001, 0.0576], ["Ga", 0.0002, 0.8338, 0.057], ["Ga", 0.0005, 0.333, 0.0563], ["N", 0.0, 0.5, 0.0705], ["N", 0.1667, 0.8333, 0.0705], ["N", 0.0, 0.0, 0.0705], ["N", 0.1667, 0.3333, 0.0705], ["N", 0.3333, 0.6667, 0.0705], ["N", 0.3333, 0.1667, 0.0705], ["N", 0.5, 0.5, 0.0705], ["N", 0.6667, 0.8333, 0.0705], ["N", 0.5, 0.0, 0.0705], ["N", 0.6667, 0.3333, 0.0705], ["N", 0.8333, 0.6667, 0.0705], ["N", 0.8333, 0.1667, 0.0705], ["Ga", 0.0, 0.5, 0.1132], ["Ga", 0.1667, 0.8333, 0.1132], ["Ga", 0.0, 0.0, 0.1132], ["Ga", 0.1667, 0.3333, 0.1132], ["Ga", 0.3333, 0.6667, 0.1132], ["Ga", 0.3333, 0.1667, 0.1132], ["Ga", 0.5, 0.5, 0.1132], ["Ga", 0.6667, 0.8333, 0.1132], ["Ga", 0.5, 0.0, 0.1132], ["Ga", 0.6667, 0.3333, 0.1132], ["Ga", 0.8333, 0.6667, 0.1132], ["Ga", 0.8333, 0.1667, 0.1132], ["N", 0.1667, 0.6667, 0.1271], ["N", 0.3333, 1.0, 0.1271], ["N", 0.1667, 0.1667, 0.1271], ["N", 0.3333, 0.5, 0.1271], ["N", 0.5, 0.8333, 0.1271], ["N", 0.5, 0.3333, 0.1271], ["N", 0.6667, 0.6667, 0.1271], ["N", 0.8333, 1.0, 0.1271], ["N", 0.6667, 0.1667, 0.1271], ["N", 0.8333, 0.5, 0.1271], ["N", 0.0, 0.8333, 0.1271], ["N", 1.0, 0.3333, 0.1271], ["Ga", 0.1667, 0.6667, 0.1698], ["Ga", 0.3333, 1.0, 0.1698], ["Ga", 0.1667, 0.1667, 0.1698], ["Ga", 0.3333, 0.5, 0.1698], ["Ga", 0.5, 0.8333, 0.1698], ["Ga", 0.5, 0.3333, 0.1698], ["Ga", 0.6667, 0.6667, 0.1698], ["Ga", 0.8333, 1.0, 0.1698], ["Ga", 0.6667, 0.1667, 0.1698], ["Ga", 0.8333, 0.5, 0.1698], ["Ga", 0.0, 0.8333, 0.1698], ["Ga", 1.0, 0.3333, 0.1698], ["N", 0.0, 0.5, 0.1837], ["N", 0.1667, 0.8333, 0.1837], ["N", 0.0, 0.0, 0.1837], ["N", 0.1667, 0.3333, 0.1837], ["N", 0.3333, 0.6667, 0.1837], ["N", 0.3333, 0.1667, 0.1837], ["N", 0.5, 0.5, 0.1837], ["N", 0.6667, 0.8333, 0.1837], ["N", 0.5, 0.0, 0.1837], ["N", 0.6667, 0.3333, 0.1837], ["N", 0.8333, 0.6667, 0.1837], ["N", 0.8333, 0.1667, 0.1837], ["Ga", 0.0, 0.5, 0.2264], ["Ga", 0.1667, 0.8333, 0.2264], ["Ga", 0.0, 0.0, 0.2264], ["Ga", 0.1667, 0.3333, 0.2264], ["Ga", 0.3333, 0.6667, 0.2264], ["Ga", 0.3333, 0.1667, 0.2264], ["Ga", 0.5, 0.5, 0.2264], ["Ga", 0.6667, 0.8333, 0.2264], ["Ga", 0.5, 0.0, 0.2264], ["Ga", 0.6667, 0.3333, 0.2264], ["Ga", 0.8333, 0.6667, 0.2264], ["Ga", 0.8333, 0.1667, 0.2264], ["N", 0.1667, 0.6667, 0.2403], ["N", 0.3333, 1.0, 0.2403], ["N", 0.1667, 0.1667, 0.2403], ["N", 0.3333, 0.5, 0.2403], ["N", 0.5, 0.8333, 0.2403], ["N", 0.5, 0.3333, 0.2403], ["N", 0.6667, 0.6667, 0.2403], ["N", 0.8333, 1.0, 0.2403], ["N", 0.6667, 0.1667, 0.2403], ["N", 0.8333, 0.5, 0.2403], ["N", 0.0, 0.8333, 0.2403], ["N", 1.0, 0.3333, 0.2403], ["H", 0.3333, 1.0, 0.2626], ["H", 0.1667, 0.1667, 0.2626], ["H", 0.3333, 0.5, 0.2626], ["H", 0.5, 0.8333, 0.2626], ["H", 0.6667, 0.6667, 0.2626], ["H", 0.6667, 0.1667, 0.2626], ["H", 0.8333, 0.5, 0.2626], ["H", 0.0, 0.8333, 0.2626], ["H", 1.0, 0.3333, 0.2626], ["O", 0.718, 0.2076, 0.696], ["O", 0.7777, 0.9746, 0.9122], ["O", 0.196, 0.8154, 0.6516], ["O", 0.8197, 0.9846, 0.7006], ["Be", 0.5653, 0.1365, 0.8908], ["Be", 0.9249, 0.7509, 0.8855], ["Mg", 0.859, 0.3202, 0.9288], ["O", 0.558, 0.3457, 0.803], ["Be", 0.8572, 0.5273, 0.9469], ["Mg", 0.0339, 0.4998, 0.6985], ["Mg", 0.5172, 0.0547, 0.6913], ["Mg", 0.1311, 0.3239, 0.8054], ["O", 0.3399, 0.3876, 0.9138], ["O", 0.5107, 0.003, 0.9586], ["O", 0.5566, 0.727, 0.9098], ["Be", 0.3272, 0.4871, 0.6628], ["O", 0.1606, 0.8223, 0.9604], ["O", 0.4147, 0.5587, 0.8463], ["Mg", 0.3895, 0.0274, 0.7457], ["O", 0.2983, 0.8545, 0.9074], ["O", 0.7334, 0.6096, 0.8307], ["O", 0.3256, 0.1429, 0.6511], ["Mg", 0.2893, 0.8518, 0.8034], ["Be", 0.7252, 0.7473, 0.8185], ["Mg", 0.3043, 0.2153, 0.8946], ["Mg", 0.744, 0.8169, 0.8834], ["O", 0.1751, 0.3686, 0.6493], ["Be", 0.7603, 0.24, 0.6642], ["O", 0.2153, 0.3483, 0.9617], ["O", 0.3793, 0.6966, 0.741], ["Be", 0.8784, 0.6971, 0.7137], ["O", 0.399, 0.0653, 0.8091], ["O", 0.3862, 0.1975, 0.9598], ["Mg", 0.1945, 0.7203, 0.8742], ["O", 0.6793, 0.8657, 0.6505], ["Mg", 0.4103, 0.1176, 0.8499], ["Mg", 0.7513, 0.0971, 0.7264], ["Mg", 0.211, 0.7141, 0.7379], ["O", 0.4673, 0.4818, 0.6521], ["O", 0.7629, 0.206, 0.815], ["Mg", 0.2125, 0.971, 0.6755], ["O", 0.2353, 0.864, 0.7617], ["Be", 0.5363, 0.3318, 0.9571], ["O", 0.6609, 0.8563, 0.7473], ["Be", 0.4135, 0.2038, 0.795], ["O", 0.0401, 0.5265, 0.7424], ["O", 0.5226, 0.5192, 0.7494], ["O", 0.3917, 0.1957, 0.7604], ["O", 0.8181, 0.3885, 0.8576], ["O", 0.1852, 0.364, 0.7477], ["Mg", 0.7518, 0.4335, 0.82], ["O", 0.5301, 0.7821, 0.6974], ["Be", 0.3583, 0.2062, 0.7088], ["O", 0.0465, 0.3247, 0.698], ["O", 0.1228, 0.4179, 0.8416], ["Be", 0.3599, 0.6514, 0.7061], ["O", 0.2842, 0.7012, 0.8375], ["O", 0.685, 0.3546, 0.9614], ["Mg", 0.04, 0.2775, 0.8721], ["Be", 0.2714, 0.968, 0.8928], ["O", 0.6023, 0.7084, 0.7946], ["O", 0.1889, 0.5084, 0.7869], ["O", 0.8064, 0.1601, 0.96], ["O", 0.8446, 0.6516, 0.9614], ["O", 0.395, 0.2866, 0.8557], ["O", 0.3595, 0.6742, 0.6506], ["Be", 0.2543, 0.7241, 0.6645], ["Be", 0.3519, 0.3713, 0.9468], ["O", 0.5352, 0.9896, 0.7306], ["O", 0.9936, 0.9982, 0.9607], ["Be", 0.6558, 0.097, 0.9455], ["O", 0.5886, 0.1228, 0.8582], ["O", 0.8411, 0.1411, 0.8649], ["O", 0.8926, 0.4662, 0.7896], ["Be", 0.9072, 0.5822, 0.6648], ["Be", 0.8762, 0.5007, 0.8817], ["O", 0.0071, 0.8526, 0.6965], ["O", 0.8469, 0.4775, 0.9148], ["O", 0.4245, 0.1224, 0.9006], ["Be", 0.1053, 0.9935, 0.8724], ["O", 0.8695, 0.1943, 0.6515], ["Mg", 0.9421, 0.1107, 0.9378], ["Be", 0.8469, 0.1743, 0.7932], ["Be", 0.6635, 0.8501, 0.9298], ["Mg", 0.7095, 0.3756, 0.7057], ["Mg", 0.4999, 0.7519, 0.8287], ["O", 0.729, 0.703, 0.7109], ["O", 0.5135, 0.4664, 0.9596], ["Mg", 0.3653, 0.5376, 0.7622], ["O", 0.0812, 0.7434, 0.8083], ["O", 0.9537, 0.9678, 0.6521], ["Be", 0.1121, 0.4502, 0.7571], ["O", 0.5122, 0.3412, 0.7025], ["O", 0.6946, 0.8372, 0.8443], ["O", 0.9469, 0.8776, 0.8653], ["Be", 0.1891, 0.3431, 0.7121], ["Be", 0.5287, 0.8271, 0.6634], ["Mg", 0.0061, 0.8546, 0.9389], ["O", 0.255, 0.5866, 0.897], ["O", 0.6636, 0.8016, 0.9604], ["Be", 0.5171, 0.8397, 0.7307], ["Mg", 0.8884, 0.0063, 0.8396], ["O", 0.2813, 0.6557, 0.9585], ["Mg", 0.4129, 0.5532, 0.8887], ["Be", 0.7647, 0.226, 0.8497], ["O", 0.6739, 0.3127, 0.6515], ["O", 0.9842, 0.6613, 0.8732], ["Mg", 0.0478, 0.8319, 0.7722], ["O", 0.9854, 0.5068, 0.6534], ["Be", 0.1472, 0.6723, 0.9566], ["Mg", 0.183, 0.4422, 0.9281], ["Be", 0.6965, 0.8283, 0.7104], ["Mg", 0.7037, 0.6919, 0.7562], ["Mg", 0.9461, 0.7506, 0.8326], ["Mg", 0.0139, 0.0217, 0.7149], ["O", 0.8776, 0.5599, 0.6976], ["O", 0.2123, 0.2006, 0.7122], ["O", 0.04, 0.0122, 0.7591], ["O", 0.1545, 0.9994, 0.9089], ["Mg", 0.5291, 0.5327, 0.7053], ["O", 0.6809, 0.1442, 0.9123], ["Mg", 0.5148, 0.4607, 0.83], ["Be", 0.8999, 0.5393, 0.7563], ["O", 0.8344, 0.2102, 0.7619], ["Be", 0.0307, 0.2956, 0.6656], ["O", 0.2621, 0.2514, 0.8056], ["O", 0.8701, 0.6857, 0.6502], ["Mg", 0.2162, 0.2007, 0.758], ["O", 0.2295, 0.6771, 0.6965], ["Be", 0.9323, 0.8276, 0.6665], ["O", 0.5048, 0.9596, 0.6548], ["Mg", 0.5732, 0.0642, 0.8145], ["O", 0.8289, 0.7386, 0.9106], ["Be", 0.9565, 0.0029, 0.7864], ["O", 0.3533, 0.0628, 0.7054], ["O", 0.8897, 0.8659, 0.8049], ["O", 0.5108, 0.8834, 0.7975], ["O", 0.1264, 0.1511, 0.8618], ["Be", 0.2543, 0.2273, 0.8392], ["O", 0.0066, 0.2845, 0.9147], ["Mg", 0.3811, 0.7481, 0.9215], ["Be", 0.7657, 0.0861, 0.8938], ["Be", 0.8203, 0.9767, 0.6657], ["O", 0.7424, 0.3921, 0.7476], ["O", 0.892, 0.6794, 0.75], ["Mg", 0.6818, 0.6448, 0.9413], ["Mg", 0.564, 0.3761, 0.7594], ["O", 0.2252, 0.9583, 0.8607], ["Be", 0.5894, 0.8275, 0.7784], ["Mg", 0.4934, 0.3182, 0.6599], ["Mg", 0.0763, 0.5617, 0.8114], ["O", 0.0012, 0.5269, 0.9603], ["Be", 0.2676, 0.5523, 0.8439], ["Be", 0.8117, 0.3337, 0.7684], ["O", 0.3319, 0.4965, 0.698], ["Mg", 0.344, 0.0077, 0.9401], ["O", 0.9537, 0.1285, 0.8029]]}, "structure_after_r2scan": {"lattice_angstrom": [[9.567, 5.524, 0.0], [-9.567, 5.524, 0.0], [0.0, 0.0, 45.891]], "sites_fractional": [["Ga", 0.0002, 0.5008, 0.6131], ["Ga", 0.1713, 0.8306, 0.612], ["Ga", 0.9952, 0.9972, 0.612], ["Ga", 0.1676, 0.3356, 0.6098], ["Ga", 0.3373, 0.669, 0.6101], ["Ga", 0.326, 0.1573, 0.6112], ["Ga", 0.4965, 0.5, 0.6121], ["Ga", 0.6685, 0.8366, 0.6108], ["Ga", 0.5008, 0.9954, 0.6145], ["Ga", 0.6692, 0.3309, 0.6109], ["Ga", 0.8365, 0.669, 0.6104], ["Ga", 0.838, 0.17, 0.6106], ["N", 0.1664, 0.6634, 0.5975], ["N", 0.337, 0.9968, 0.5976], ["N", 0.1621, 0.1641, 0.5978], ["N", 0.3347, 0.5014, 0.5965], ["N", 0.5028, 0.8349, 0.5966], ["N", 0.4989, 0.3313, 0.5988], ["N", 0.6666, 0.6664, 0.5985], ["N", 0.8348, 0.0025, 0.5968], ["N", 0.6666, 0.1627, 0.5981], ["N", 0.8335, 0.5, 0.5975], ["N", 0.0056, 0.8363, 0.5977], ["N", 0.0012, 0.3373, 0.5969], ["Ga", 0.1662, 0.6659, 0.5552], ["Ga", 0.3345, 0.9992, 0.5554], ["Ga", 0.1657, 0.1659, 0.5551], ["Ga", 0.3338, 0.5007, 0.5545], ["Ga", 0.5004, 0.8344, 0.5548], ["Ga", 0.4999, 0.3331, 0.5556], ["Ga", 0.6663, 0.6665, 0.5553], ["Ga", 0.8337, 0.0006, 0.5547], ["Ga", 0.6658, 0.165, 0.5554], ["Ga", 0.8338, 0.4999, 0.5551], ["Ga", 0.0017, 0.8345, 0.5551], ["Ga", 0.0001, 0.3345, 0.5548], ["N", 0.0, 0.5, 0.5409], ["N", 0.1667, 0.8333, 0.5409], ["N", 0.0, 0.0, 0.5409], ["N", 0.1667, 0.3333, 0.5409], ["N", 0.3333, 0.6667, 0.5409], ["N", 0.3333, 0.1667, 0.5409], ["N", 0.5, 0.5, 0.5409], ["N", 0.6667, 0.8333, 0.5409], ["N", 0.5, 0.0, 0.5409], ["N", 0.6667, 0.3333, 0.5409], ["N", 0.8333, 0.6667, 0.5409], ["N", 0.8333, 0.1667, 0.5409], ["Ga", 0.0, 0.5, 0.4982], ["Ga", 0.1667, 0.8333, 0.4982], ["Ga", 0.0, 0.0, 0.4982], ["Ga", 0.1667, 0.3333, 0.4982], ["Ga", 0.3333, 0.6667, 0.4982], ["Ga", 0.3333, 0.1667, 0.4982], ["Ga", 0.5, 0.5, 0.4982], ["Ga", 0.6667, 0.8333, 0.4982], ["Ga", 0.5, 0.0, 0.4982], ["Ga", 0.6667, 0.3333, 0.4982], ["Ga", 0.8333, 0.6667, 0.4982], ["Ga", 0.8333, 0.1667, 0.4982], ["N", 0.1667, 0.6667, 0.4843], ["N", 0.3333, 1.0, 0.4843], ["N", 0.1667, 0.1667, 0.4843], ["N", 0.3333, 0.5, 0.4843], ["N", 0.5, 0.8333, 0.4843], ["N", 0.5, 0.3333, 0.4843], ["N", 0.6667, 0.6667, 0.4843], ["N", 0.8333, 1.0, 0.4843], ["N", 0.6667, 0.1667, 0.4843], ["N", 0.8333, 0.5, 0.4843], ["N", 0.0, 0.8333, 0.4843], ["N", 1.0, 0.3333, 0.4843], ["Ga", 0.1667, 0.6667, 0.4416], ["Ga", 0.3333, 1.0, 0.4416], ["Ga", 0.1667, 0.1667, 0.4416], ["Ga", 0.3333, 0.5, 0.4416], ["Ga", 0.5, 0.8333, 0.4416], ["Ga", 0.5, 0.3333, 0.4416], ["Ga", 0.6667, 0.6667, 0.4416], ["Ga", 0.8333, 1.0, 0.4416], ["Ga", 0.6667, 0.1667, 0.4416], ["Ga", 0.8333, 0.5, 0.4416], ["Ga", 0.0, 0.8333, 0.4416], ["Ga", 1.0, 0.3333, 0.4416], ["N", 0.0, 0.5, 0.4277], ["N", 0.1667, 0.8333, 0.4277], ["N", 0.0, 0.0, 0.4277], ["N", 0.1667, 0.3333, 0.4277], ["N", 0.3333, 0.6667, 0.4277], ["N", 0.3333, 0.1667, 0.4277], ["N", 0.5, 0.5, 0.4277], ["N", 0.6667, 0.8333, 0.4277], ["N", 0.5, 0.0, 0.4277], ["N", 0.6667, 0.3333, 0.4277], ["N", 0.8333, 0.6667, 0.4277], ["N", 0.8333, 0.1667, 0.4277], ["Ga", 0.0, 0.5, 0.385], ["Ga", 0.1667, 0.8333, 0.385], ["Ga", 0.0, 0.0, 0.385], ["Ga", 0.1667, 0.3333, 0.385], ["Ga", 0.3333, 0.6667, 0.385], ["Ga", 0.3333, 0.1667, 0.385], ["Ga", 0.5, 0.5, 0.385], ["Ga", 0.6667, 0.8333, 0.385], ["Ga", 0.5, 0.0, 0.385], ["Ga", 0.6667, 0.3333, 0.385], ["Ga", 0.8333, 0.6667, 0.385], ["Ga", 0.8333, 0.1667, 0.385], ["N", 0.1667, 0.6667, 0.3711], ["N", 0.3333, 1.0, 0.3711], ["N", 0.1667, 0.1667, 0.3711], ["N", 0.3333, 0.5, 0.3711], ["N", 0.5, 0.8333, 0.3711], ["N", 0.5, 0.3333, 0.3711], ["N", 0.6667, 0.6667, 0.3711], ["N", 0.8333, 1.0, 0.3711], ["N", 0.6667, 0.1667, 0.3711], ["N", 0.8333, 0.5, 0.3711], ["N", 0.0, 0.8333, 0.3711], ["N", 1.0, 0.3333, 0.3711], ["H", 0.3333, 1.0, 0.3488], ["H", 0.1667, 0.1667, 0.3488], ["H", 0.3333, 0.5, 0.3488], ["H", 0.5, 0.8333, 0.3488], ["H", 0.6667, 0.6667, 0.3488], ["H", 0.6667, 0.1667, 0.3488], ["H", 0.8333, 0.5, 0.3488], ["H", 0.0, 0.8333, 0.3488], ["H", 1.0, 0.3333, 0.3488], ["Ga", 0.9999, 0.5017, 0.0004], ["Ga", 0.1632, 0.8362, 0.0013], ["Ga", 0.996, 0.0018, 0.9997], ["Ga", 0.171, 0.3353, 0.0004], ["Ga", 0.3315, 0.6678, 0.9967], ["Ga", 0.3318, 0.1691, 0.0004], ["Ga", 0.5029, 0.4992, 0.0006], ["Ga", 0.6658, 0.8318, 0.9991], ["Ga", 0.4989, 0.9992, 0.9994], ["Ga", 0.6673, 0.3281, 0.0018], ["Ga", 0.8361, 0.6657, 0.0007], ["Ga", 0.8284, 0.1669, 0.0003], ["N", 0.167, 0.6685, 0.0138], ["N", 0.3325, 0.0019, 0.0134], ["N", 0.1656, 0.1661, 0.0143], ["N", 0.3385, 0.5066, 0.0132], ["N", 0.4973, 0.8313, 0.0125], ["N", 0.5008, 0.3325, 0.0149], ["N", 0.6688, 0.666, 0.0137], ["N", 0.8289, 0.0005, 0.0139], ["N", 0.6633, 0.1629, 0.0155], ["N", 0.8325, 0.4971, 0.0143], ["N", 0.9976, 0.8351, 0.0144], ["N", 0.0012, 0.3346, 0.0128], ["Ga", 0.1675, 0.667, 0.0564], ["Ga", 0.3338, 0.0007, 0.0564], ["Ga", 0.1665, 0.1663, 0.0566], ["Ga", 0.3345, 0.502, 0.0561], ["Ga", 0.4993, 0.8326, 0.0556], ["Ga", 0.5, 0.3332, 0.057], ["Ga", 0.667, 0.6668, 0.0564], ["Ga", 0.8325, 0.9999, 0.0563], ["Ga", 0.6661, 0.1657, 0.0572], ["Ga", 0.8333, 0.4997, 0.0569], ["Ga", 0.9997, 0.8339, 0.0568], ["Ga", 0.0001, 0.3334, 0.0561], ["N", 0.0, 0.5, 0.0705], ["N", 0.1667, 0.8333, 0.0705], ["N", 0.0, 0.0, 0.0705], ["N", 0.1667, 0.3333, 0.0705], ["N", 0.3333, 0.6667, 0.0705], ["N", 0.3333, 0.1667, 0.0705], ["N", 0.5, 0.5, 0.0705], ["N", 0.6667, 0.8333, 0.0705], ["N", 0.5, 0.0, 0.0705], ["N", 0.6667, 0.3333, 0.0705], ["N", 0.8333, 0.6667, 0.0705], ["N", 0.8333, 0.1667, 0.0705], ["Ga", 0.0, 0.5, 0.1132], ["Ga", 0.1667, 0.8333, 0.1132], ["Ga", 0.0, 0.0, 0.1132], ["Ga", 0.1667, 0.3333, 0.1132], ["Ga", 0.3333, 0.6667, 0.1132], ["Ga", 0.3333, 0.1667, 0.1132], ["Ga", 0.5, 0.5, 0.1132], ["Ga", 0.6667, 0.8333, 0.1132], ["Ga", 0.5, 0.0, 0.1132], ["Ga", 0.6667, 0.3333, 0.1132], ["Ga", 0.8333, 0.6667, 0.1132], ["Ga", 0.8333, 0.1667, 0.1132], ["N", 0.1667, 0.6667, 0.1271], ["N", 0.3333, 1.0, 0.1271], ["N", 0.1667, 0.1667, 0.1271], ["N", 0.3333, 0.5, 0.1271], ["N", 0.5, 0.8333, 0.1271], ["N", 0.5, 0.3333, 0.1271], ["N", 0.6667, 0.6667, 0.1271], ["N", 0.8333, 1.0, 0.1271], ["N", 0.6667, 0.1667, 0.1271], ["N", 0.8333, 0.5, 0.1271], ["N", 0.0, 0.8333, 0.1271], ["N", 1.0, 0.3333, 0.1271], ["Ga", 0.1667, 0.6667, 0.1698], ["Ga", 0.3333, 1.0, 0.1698], ["Ga", 0.1667, 0.1667, 0.1698], ["Ga", 0.3333, 0.5, 0.1698], ["Ga", 0.5, 0.8333, 0.1698], ["Ga", 0.5, 0.3333, 0.1698], ["Ga", 0.6667, 0.6667, 0.1698], ["Ga", 0.8333, 1.0, 0.1698], ["Ga", 0.6667, 0.1667, 0.1698], ["Ga", 0.8333, 0.5, 0.1698], ["Ga", 0.0, 0.8333, 0.1698], ["Ga", 1.0, 0.3333, 0.1698], ["N", 0.0, 0.5, 0.1837], ["N", 0.1667, 0.8333, 0.1837], ["N", 0.0, 0.0, 0.1837], ["N", 0.1667, 0.3333, 0.1837], ["N", 0.3333, 0.6667, 0.1837], ["N", 0.3333, 0.1667, 0.1837], ["N", 0.5, 0.5, 0.1837], ["N", 0.6667, 0.8333, 0.1837], ["N", 0.5, 0.0, 0.1837], ["N", 0.6667, 0.3333, 0.1837], ["N", 0.8333, 0.6667, 0.1837], ["N", 0.8333, 0.1667, 0.1837], ["Ga", 0.0, 0.5, 0.2264], ["Ga", 0.1667, 0.8333, 0.2264], ["Ga", 0.0, 0.0, 0.2264], ["Ga", 0.1667, 0.3333, 0.2264], ["Ga", 0.3333, 0.6667, 0.2264], ["Ga", 0.3333, 0.1667, 0.2264], ["Ga", 0.5, 0.5, 0.2264], ["Ga", 0.6667, 0.8333, 0.2264], ["Ga", 0.5, 0.0, 0.2264], ["Ga", 0.6667, 0.3333, 0.2264], ["Ga", 0.8333, 0.6667, 0.2264], ["Ga", 0.8333, 0.1667, 0.2264], ["N", 0.1667, 0.6667, 0.2403], ["N", 0.3333, 1.0, 0.2403], ["N", 0.1667, 0.1667, 0.2403], ["N", 0.3333, 0.5, 0.2403], ["N", 0.5, 0.8333, 0.2403], ["N", 0.5, 0.3333, 0.2403], ["N", 0.6667, 0.6667, 0.2403], ["N", 0.8333, 1.0, 0.2403], ["N", 0.6667, 0.1667, 0.2403], ["N", 0.8333, 0.5, 0.2403], ["N", 0.0, 0.8333, 0.2403], ["N", 1.0, 0.3333, 0.2403], ["H", 0.3333, 1.0, 0.2626], ["H", 0.1667, 0.1667, 0.2626], ["H", 0.3333, 0.5, 0.2626], ["H", 0.5, 0.8333, 0.2626], ["H", 0.6667, 0.6667, 0.2626], ["H", 0.6667, 0.1667, 0.2626], ["H", 0.8333, 0.5, 0.2626], ["H", 0.0, 0.8333, 0.2626], ["H", 1.0, 0.3333, 0.2626], ["O", 0.7076, 0.2047, 0.6964], ["O", 0.7475, 0.9714, 0.9129], ["O", 0.1894, 0.8191, 0.6519], ["O", 0.8096, 0.9791, 0.7011], ["Be", 0.5486, 0.137, 0.8919], ["Be", 0.9004, 0.7565, 0.8836], ["Mg", 0.8587, 0.3288, 0.9281], ["O", 0.5444, 0.3373, 0.8022], ["Be", 0.8891, 0.5614, 0.9438], ["Mg", 0.0258, 0.4968, 0.6985], ["Mg", 0.5078, 0.0518, 0.6916], ["Mg", 0.1139, 0.3313, 0.8079], ["O", 0.3367, 0.3745, 0.9152], ["O", 0.502, 0.014, 0.9592], ["O", 0.5349, 0.7222, 0.9092], ["Be", 0.3144, 0.4567, 0.6644], ["O", 0.1575, 0.829, 0.9602], ["O", 0.3889, 0.5434, 0.8474], ["Mg", 0.3746, 0.0177, 0.7454], ["O", 0.2631, 0.8387, 0.9048], ["O", 0.7054, 0.6019, 0.8294], ["O", 0.3168, 0.1413, 0.6506], ["Mg", 0.2793, 0.8441, 0.8019], ["Be", 0.6903, 0.735, 0.8182], ["Mg", 0.2854, 0.2069, 0.8939], ["Mg", 0.7165, 0.8189, 0.8833], ["O", 0.1664, 0.3578, 0.6496], ["Be", 0.7485, 0.2344, 0.6645], ["O", 0.211, 0.3467, 0.9621], ["O", 0.3687, 0.6907, 0.741], ["Be", 0.8684, 0.6945, 0.7143], ["O", 0.3896, 0.0564, 0.809], ["O", 0.3623, 0.2009, 0.9593], ["Mg", 0.1615, 0.7616, 0.8638], ["O", 0.6715, 0.8611, 0.6506], ["Mg", 0.3952, 0.1152, 0.8492], ["Mg", 0.7396, 0.0944, 0.727], ["Mg", 0.1999, 0.707, 0.7379], ["O", 0.4565, 0.4703, 0.652], ["O", 0.7436, 0.1976, 0.8159], ["Mg", 0.2026, 0.9735, 0.6756], ["O", 0.2191, 0.8552, 0.7615], ["Be", 0.5212, 0.3191, 0.957], ["O", 0.6466, 0.8508, 0.7487], ["Be", 0.4189, 0.1922, 0.7933], ["O", 0.0276, 0.5227, 0.7424], ["O", 0.5124, 0.5162, 0.7498], ["O", 0.3786, 0.1875, 0.7603], ["O", 0.7947, 0.3847, 0.8583], ["O", 0.1764, 0.3669, 0.7484], ["Mg", 0.7324, 0.429, 0.8203], ["O", 0.5216, 0.7789, 0.6976], ["Be", 0.3482, 0.2031, 0.7115], ["O", 0.0384, 0.3224, 0.6981], ["O", 0.0936, 0.4199, 0.8434], ["Be", 0.3506, 0.6461, 0.7058], ["O", 0.2671, 0.6994, 0.8405], ["O", 0.6477, 0.2995, 0.9609], ["Mg", 0.0192, 0.2725, 0.8723], ["Be", 0.249, 0.9661, 0.8934], ["O", 0.5618, 0.6869, 0.7948], ["O", 0.1749, 0.5122, 0.7877], ["O", 0.801, 0.1734, 0.9606], ["O", 0.8451, 0.6572, 0.9602], ["O", 0.3818, 0.2821, 0.8555], ["O", 0.3594, 0.6932, 0.6501], ["Be", 0.2468, 0.7261, 0.6646], ["Be", 0.3389, 0.3438, 0.9482], ["O", 0.5222, 0.9833, 0.7304], ["O", 0.9794, 0.9994, 0.9606], ["Be", 0.6434, 0.1447, 0.9489], ["O", 0.569, 0.1152, 0.8596], ["O", 0.8193, 0.1368, 0.866], ["O", 0.8795, 0.4659, 0.7906], ["Be", 0.9026, 0.5824, 0.665], ["Be", 0.8594, 0.504, 0.8806], ["O", 0.998, 0.8516, 0.6972], ["O", 0.8504, 0.49, 0.9146], ["O", 0.4026, 0.1116, 0.9018], ["Be", 0.0829, 0.9979, 0.8716], ["O", 0.8631, 0.1996, 0.6513], ["Mg", 0.9131, 0.1018, 0.9382], ["Be", 0.8297, 0.1705, 0.7937], ["Be", 0.6353, 0.844, 0.9304], ["Mg", 0.7028, 0.3745, 0.7061], ["Mg", 0.4615, 0.7292, 0.8289], ["O", 0.719, 0.6996, 0.7116], ["O", 0.5173, 0.4618, 0.9598], ["Mg", 0.3587, 0.5385, 0.7649], ["O", 0.072, 0.7476, 0.8121], ["O", 0.9466, 0.9644, 0.6523], ["Be", 0.1023, 0.4511, 0.758], ["O", 0.5031, 0.3379, 0.704], ["O", 0.6636, 0.8291, 0.8435], ["O", 0.9239, 0.8834, 0.8635], ["Be", 0.1785, 0.3401, 0.7136], ["Be", 0.5197, 0.8268, 0.6631], ["Mg", 0.9945, 0.8615, 0.9376], ["O", 0.2428, 0.5525, 0.893], ["O", 0.652, 0.7946, 0.9601], ["Be", 0.5061, 0.8343, 0.7308], ["Mg", 0.8534, 0.9999, 0.8388], ["O", 0.2853, 0.6675, 0.9565], ["Mg", 0.4126, 0.5347, 0.8886], ["Be", 0.7461, 0.2234, 0.8505], ["O", 0.6657, 0.3107, 0.6515], ["O", 0.9523, 0.6633, 0.8703], ["Mg", 0.0372, 0.8312, 0.7728], ["O", 0.9833, 0.5102, 0.6533], ["Be", 0.1533, 0.6836, 0.9557], ["Mg", 0.1805, 0.4221, 0.9263], ["Be", 0.6854, 0.8234, 0.7107], ["Mg", 0.6934, 0.6906, 0.7573], ["Mg", 0.9126, 0.744, 0.8305], ["Mg", 0.0049, 0.0197, 0.7165], ["O", 0.8691, 0.5586, 0.6976], ["O", 0.2023, 0.1985, 0.714], ["O", 0.0293, 0.0109, 0.7607], ["O", 0.1298, 0.9962, 0.9077], ["Mg", 0.5203, 0.5306, 0.7066], ["O", 0.6709, 0.1615, 0.9131], ["Mg", 0.4846, 0.4499, 0.827], ["Be", 0.8897, 0.538, 0.7568], ["O", 0.8199, 0.2088, 0.7624], ["Be", 0.0208, 0.2913, 0.666], ["O", 0.2477, 0.2674, 0.8067], ["O", 0.865, 0.6851, 0.6502], ["Mg", 0.2049, 0.2038, 0.7611], ["O", 0.2211, 0.6734, 0.6963], ["Be", 0.9264, 0.8256, 0.667], ["O", 0.5098, 0.9698, 0.6545], ["Mg", 0.5582, 0.0464, 0.8172], ["O", 0.81, 0.7422, 0.9096], ["Be", 0.9345, 0.9968, 0.7864], ["O", 0.3437, 0.061, 0.7054], ["O", 0.8531, 0.852, 0.8024], ["O", 0.4839, 0.8696, 0.7977], ["O", 0.1149, 0.1571, 0.8623], ["Be", 0.2412, 0.2331, 0.8395], ["O", 0.9951, 0.2771, 0.9149], ["Mg", 0.3497, 0.7283, 0.914], ["Be", 0.742, 0.0881, 0.8953], ["Be", 0.8107, 0.9658, 0.6665], ["O", 0.7325, 0.3923, 0.7478], ["O", 0.8836, 0.6786, 0.7504], ["Mg", 0.6747, 0.643, 0.9413], ["Mg", 0.5513, 0.3716, 0.7584], ["O", 0.2065, 0.9628, 0.8604], ["Be", 0.5629, 0.814, 0.7787], ["Mg", 0.4846, 0.3105, 0.6614], ["Mg", 0.0622, 0.557, 0.814], ["O", 0.0068, 0.5388, 0.9595], ["Be", 0.2393, 0.5484, 0.8552], ["Be", 0.7996, 0.3337, 0.769], ["O", 0.3232, 0.4899, 0.6979], ["Mg", 0.3326, 0.9984, 0.9403], ["O", 0.9346, 0.1229, 0.8034]]}, "definitions": "The barrier for holes is the channel's valence edge less the insulator's, and that for electrons is the insulator's conduction edge less the channel's. By our own rule, the glass's valence edge passes over one filled level for every 20 anions, which in oxides usually puts it 0.2 to 0.7 eV under the highest, and with nitrogen can put it further. Its conduction edge passes over up to as many empty levels that are spread over fewer than ten atoms.", "run_times": ["r²SCAN and HSE06 on the channel's crystal (4 atoms): 11 s on 16 vCPUs (Intel Xeon).", "melt, quench and vibrations of the glass with PET-MAD, 6 runs (140 atoms): 1,438 to 3,359 s each on 4 vCPUs (AMD EPYC, Intel Xeon).", "r²SCAN relaxation of the glass in the DFT code, 6 runs (140 atoms): 114 to 483 s each on 16 vCPUs (AMD EPYC, Intel Xeon).", "levels of the glass in the DFT code, once with HSE06 and twice with dielectric-dependent PBE0, 6 runs (140 atoms): 265 to 585 s each on 16 vCPUs (AMD EPYC, Intel Xeon).", "melt and quench of the insulator on the channel with PET-MAD, 10 runs (325 atoms): 763 to 2,789 s each on 16 vCPUs (AMD EPYC, Intel Xeon).", "r²SCAN relaxation of the stack in the DFT code, 10 runs (415 atoms): 359 to 838 s each on 16 vCPUs (AMD EPYC, Intel Xeon)."]}